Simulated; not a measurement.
{"formula": "La6GeS5", "space_group": "C2/m", "property": "orbital make-up of the electronic states", "method": {"name": "r²SCAN+rVV10, with Löwdin's projections of the states", "program": "our DFT code", "known_error": "In our tests on 61 crystals, our DFT code and VASP agreed within 0.05 eV on a centre and 1 point on a share nine times in ten, but another choice of orbitals often changes a share by 10 to 60% of itself, and typically moves a centre by 0.1 eV, or by 0.3 for an early metal's d and 0.7 for a metal's p."}, "notes": ["Our DFT code projects the states on free atoms' orbitals, made orthogonal by Löwdin's method, and our own script averages over energy, so counts and shares are approximate.", "A shell's centre is the mean energy of the middle 80% of its filled states, over all its element's atoms, and its marks are the means around their 10% and 90% points. Its count includes its share of the bonds, so a formally empty shell has one too.", "Energies are from the Fermi level, and states are counted down to −12 eV, or −17 for La 5d, Ge 4s, Ge 4p and S 3p. A shell may have gaps between its marks, so its centre is a mean and needn't be a level. Weight in a distant band can pull a mark far out, and the centre too.", "Densities of states are of both spins, and are converged to about 5%, except beside narrow peaks and in dips. Those at the Fermi level are averaged over about 0.1 eV, so beside a steep edge they take in its tail.", "The rest of the states lies in shells that aren't named, such as most elements' outer s, or in no orbital, as between the atoms. Most metals' empty p shells aren't projected on, so their neighbours' counts and shares take in part of that weight.", "The d shell of La is wide enough to take in part of the neighbours' states, so its weight in the filled states and at the Fermi level can be too high.", "The f shell of La is empty in the free atom, so its count is mixed in from other states, and its weight in the filled states and at the Fermi level depends much on the projection."], "values": {"filled_shells": {"La 5d": {"electrons_per_atom": 2.0, "centre_eV": null, "lower_mark_eV": null, "upper_mark_eV": -0.4}, "La 4f": {"electrons_per_atom": 0.2, "centre_eV": -2.38, "lower_mark_eV": -4.8, "upper_mark_eV": -0.2}, "Ge 4s": {"electrons_per_atom": 1.3, "centre_eV": -7.88, "lower_mark_eV": -7.9, "upper_mark_eV": -7.0}, "Ge 4p": {"electrons_per_atom": 2.9, "centre_eV": -1.61, "lower_mark_eV": -2.1, "upper_mark_eV": -1.2}, "S 3p": {"electrons_per_atom": 4.5, "centre_eV": -4.5, "lower_mark_eV": -5.2, "upper_mark_eV": -3.9}}, "states_at_the_fermi_level_per_eV_per_atom": 0.42, "mean_states_per_eV_per_atom_in_ranges_from_the_fermi_level": {"−1.5 to 0 eV": 0.26, "−0.3 to 0 eV": 0.4, "0 to 0.3 eV": 0.5, "0 to 1.5 eV": 0.77}, "shares_at_the_fermi_level_percent": {"La 5d": 71, "La 4f": 15, "S 3p": 5, "Ge 4p": 3, "the rest": 5}, "states_at_the_fermi_level_per_eV_per_atom_of_its_element": {"La 5d": 0.6, "La 4f": 0.13, "Ge 4s": 0.001, "Ge 4p": 0.17, "S 3p": 0.052}}, "structure": {"cell": {"a": 7.272, "b": 12.598, "c": 7.282, "beta": 109.45}, "sites": [["La", "4i", 0.2514, 0, 0.7498], ["La", "8j", 0.2492, 0.3328, 0.7493], ["Ge", "2a", 0, 0, 0], ["S", "2d", 0, 0.5, 0.5], ["S", "4g", 0, 0.333, 0], ["S", "4h", 0, 0.1652, 0.5]], "relaxed_in": "r²SCAN+rVV10", "starting_structure": "a calculated one from the Alexandria database"}, "ground_state": {"method": "r²SCAN+rVV10", "program": "our DFT code", "energy_above_hull_meV_per_atom": 4, "magnetic_order": "none"}, "notes_on_the_results": {"notes": ["Part of La 5d lies far down, among the s bands, which pull its lower mark down to −9.0 eV, and can pull its centre too, which comes out at −3.21 eV, so neither is given as a value.", "Within 1.5 eV of the Fermi level the density of states, per eV and atom and averaged over about 0.1 eV, is highest (1.69) at the upper end of that range. Within 1.5 eV of the Fermi level it is lowest (0.11) at −1.25 eV."]}, "run_times": {"this_property": ["Our DFT code, r²SCAN+rVV10 single point with density of states (12 atoms, 180 k-points, 1,210-point k-mesh for the density of states): 59 s on 16 vCPUs (AMD EPYC)."]}}